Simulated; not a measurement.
{"formula": "Cs2NiCl6", "space_group": "Fm-3m", "property": "Bader charges", "method": {"name": "r²SCAN+U+rVV10 (U = 2.4 eV on Ni), with Bader's analysis of the density", "program": "our DFT code", "known_error": "In our tests on over 100 crystals, our DFT code's and VASP's mean charges of an element differed by 0.01 e in the median, and by about 0.3 e at most, in perchlorates, where our DFT code's match a calculation with all the electrons."}, "notes": ["A Bader charge is not an oxidation state: in a salt it's usually smaller, and in an alloy it also counts how the atoms share the space.", "Our own script averages the atoms' charges, and gives any maximum of the density on a bond between two like atoms of a non-metal or metalloid to those atoms.", "The remaining notes are on the crystal's structure and ground state.", "In a compound of low-spin Fe, Co or Ni without moments, the gap in r²SCAN+U+rVV10 can be too wide as well as too narrow."], "structure": {"cell": {"a": 10.038}, "sites": [["Cs", "8c", 0.25, 0.25, 0.25], ["Ni", "4a", 0, 0, 0], ["Cl", "24e", 0.223, 0, 0]], "relaxed_in": "r²SCAN+U+rVV10 (U = 2.4 eV on Ni)", "starting_structure": "a calculated one from the Alexandria database"}, "values": {"mean_charges_e": {"Cs": 0.87, "Ni": 1.14, "Cl": -0.48}, "mean_basin_volumes_Å3": {"Cs": 34.2, "Ni": 8.4, "Cl": 28.9}}, "ground_state": {"method": "r²SCAN+U+rVV10", "program": "our DFT code", "energy_above_hull_meV_per_atom": 89, "magnetic_order": "none"}, "run_times": {"this_property": ["Our DFT code, r²SCAN+U+rVV10 single point with Bader charges (9 atoms, 6×6×6 k-mesh): 31 s on 4 vCPUs (Intel Xeon)."]}}